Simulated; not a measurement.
{"formula": "RbZnTiCl6", "space_group": "C2", "property": "refractive index and optical absorption", "method": {"name": "r²SCAN+U+rVV10 by independent particles, moved to HSE06's gap, without excitons, local fields, phonons or spin–orbit coupling", "program": "dft", "known_error": "We have no test on magnets, and in our tests on 54 other crystals with direct gaps over 1.2 eV, it missed the refractive index measured below the gap by 3% on average."}, "notes": ["In a magnet one shift for all transitions is crude, and those within an ion's own shell, which colour many such crystals, are missing.", "The onsets share the error of HSE06's gap. In our tests on 44 magnetic insulators of 3d metals, HSE06 missed the measured gap, mostly an edge of absorption, by 0.7 eV on average, and was usually too wide.", "The remaining notes are on the crystal's structure and ground state.", "The crystal's structure is within 0.1 Å of space group P312.", "In our tests on five chlorides and bromides, the gap in r²SCAN with a U was up to 1.5 eV too narrow.", "r²SCAN+U+rVV10 can choose the wrong magnetic order, or give one to a crystal that really has none.", "A U can give moments to a compound with one d electron that really has none, as it does the metal SrVO₃, and VO₂, whose ions really pair.", "With a U, an order of the d orbitals can distort a crystal far more than it really does."], "caution": "Some of these results are doubtful; see the notes after them.", "structure": {"cell": {"a": 6.366, "b": 10.992, "c": 7.207, "beta": 90.32}, "sites": [["Rb", "2a", 0, 0, 0], ["Zn", "2b", 0, 0.3294, 0.5], ["Ti", "2b", 0, 0.6665, 0.5], ["Cl", "4c", 0.1295, 0.4999, 0.6919], ["Cl", "4c", 0.1829, 0.8135, 0.6927], ["Cl", "4c", 0.1879, 0.186, 0.696]], "relaxed_in": "r²SCAN+U+rVV10 (U = 1.4 eV on Ti)", "starting_structure": "a calculated one from the Alexandria database"}, "values": {"refractive_index_at_long_wavelengths": 1.73, "electronic_permittivity": 3.01, "refractive_index_at_589_nm": 1.77, "refractive_index_at_589_nm_by_polarisation": {"at 20° from c": 1.75, "at 24° from a": 1.78, "at 14° from b": 1.78}, "birefringence_at_long_wavelengths": 0.027, "birefringence_at_589_nm": 0.034, "abbe_number": 27, "onset_of_direct_absorption_at_1_per_μm_eV": 2.86, "onset_above_band_gap_eV": 0.02, "onset_of_direct_absorption_at_10_per_μm_eV": 4.81, "direct_absorption_at_589_nm_per_μm": 0, "efficiency_of_an_ideal_solar_cell_0.5_μm_thick_by_direct_absorption_percent": 1.5}, "ground_state": {"method": "r²SCAN+U+rVV10", "program": "dft", "energy_above_hull_meV_per_atom": 32, "magnetic_order": "antiferromagnetic", "kind_of_order_is_decided_in_this_method": false}, "notes_on_the_results": {"notes": ["Every transition is moved up by 0.97 eV, which makes the least direct gap 2.84 eV, as in HSE06. That is also its band gap.", "The transition across r²SCAN+U+rVV10's least direct gap is forbidden or nearly so: its Kane energy 2|p|²/m is under 0.01 eV. No transition at that point up to 3.0 eV higher has a mean Kane energy of 1 eV.", "Some polarisation reaches 1 per μm at 2.84 eV, but from 3.61 to 4.42 eV none does, and only at 4.47 eV do they all. The first polarisation lies at 32° from b and the last at 19° from a, 70° apart. In between, the strongest absorption falls back to 0.00 per μm, at 3.16 eV.", "Up to 10 eV, the mean ε₂, smoothed by 0.1 eV, has peaks of 1.5 at 5.7 eV, 2.5 at 7.2 eV and 2.8 at 7.8 eV.", "Sunlight (AM1.5G) offers 2.8 mA/cm² above the band gap of 2.84 eV, of which a film 500 nm thick on a mirror, with no reflection at its front, absorbs 0.6. With only the radiative loss of a perfect absorber with that gap, a film's efficiency would be 1.5%.", "A weaker band lies below the main absorption, and the onset at 1 per μm may be either's.", "The remaining notes are on the crystal's structure and ground state.", "The crystal's relaxation began in space group P312 with 9 atoms in the primitive cell, and didn't keep that symmetry.", "The magnetic order is undecided, since the lowest states are too close to rank with confidence.", "The gap depends on the order: in r²SCAN+U+rVV10 and on the same k-points, another state, with a net moment of 1.0 μB per formula unit, has a gap that is 0.14 eV narrower."]}, "run_times": {"this_property": ["HSE06 single point with band energies (18 atoms, 18 k-points, bands at 6 k-points, spin-polarised): 51 s on 32 vCPUs (AMD EPYC).", "r²SCAN+U+rVV10 single point with independent-particle optics (18 atoms, 72 k-points, 36-point k-mesh for the optics, 175 bands, k·p interpolation between the k-points, spin-polarised): 1.9 min on 16 vCPUs (Intel Xeon).", "r²SCAN+U+rVV10 single point with independent-particle optics (18 atoms, 72 k-points, 1 k-point for the optics, 43 empty bands, spin-polarised): 2.1 min on 16 vCPUs (Intel Xeon).", "Together these used 93 vCPU-minutes."]}}